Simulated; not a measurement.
{"material": "amorphous Ta₀.₉Nb₀.₁O₂.₅ on 4H-SiC", "family": "amorphous insulators on GaN and silicon carbide", "design": {"channel": "4H-SiC", "host": "Ta", "guest": "Nb", "share": 0.1, "nitrogen": 0}, "what": "one cell of amorphous Ta₀.₉Nb₀.₁O₂.₅", "formula": "Nb3Ta25O70", "method": "Quenched from the melt with the learned potential PET-MAD, which also gave the vibrations, and relaxed with its cell in r²SCAN (our DFT code). The gap with vibrations is from one snapshot, so its difference from the gap at rest is noisy. A gap is at Γ. It passes over one filled level for every 20 anions, and up to as many empty ones that are spread over fewer than ten atoms. The optical permittivity is from r²SCAN in VASP.", "check_against_measurements": {"summary": "Barriers for holes were compared with 18 photoemission values from three groups, mostly of simple oxides on GaN. A change of insulator within one group's values was 0.63 eV off, against 1.03 eV for predicting no change, but among the metal oxides alone it was hardly better than predicting no change. Barriers for electrons failed the same check (1.6 eV off, no better than no change), and oxynitrides, the interface's own dipole and the other properties are unchecked.", "properties": {"barrier for holes": {"bar": "missed, with an error in a change of 0.63 eV, where 0.5 was allowed and predicting no change gives 1.03", "least_change_taken_as_resolved": "0.65 eV"}}, "failed": {"barrier for electrons": "an error in a change of 1.63 eV, against a bar of 0.50 and 1.60 for predicting no change"}}, "known_limit": "Against 12 measured cases on GaN and SiC, ten of this method's conduction edges were within about 0.8 eV, as often high as low. MgO's was about 3 eV too low, and that of an oxide of Al and Ti 1.5 eV too high. So a change in the barrier for electrons between insulators was no better than predicting none.", "caveats": ["By our own rule, a cell is partly crystallised if its cations' strongest Bragg peak is over half a perfect crystal's. Glassy ones have 0.15 to 0.4 of it, and some lie between.", "The hybrid's gaps of these glasses can miss those of real films by about 2 eV either way. Silica's is 9.9 eV against a measured 8.9 (Afanas'ev and Stesmans, 2000), and MgO's barriers on GaN are 2.3 eV for holes and 0.1 for electrons, against a measured 1.2 and 2.8 (Supardan and colleagues, 2019)."], "quench_ps": 14.1, "partly_crystallised": false, "density_g_cm3": 6.671, "optical_permittivity_zz": 4.221, "gap_ev": {"r2scan": 3.852, "hse06": 4.904, "dielectric_dependent_pbe0": 5.551, "dielectric_dependent_pbe0_with_vibrations": 5.316}, "cations": {"Nb": {"anions_around": 5.0, "median_bond_angstrom": 1.862}, "Ta": {"anions_around": 5.6, "median_bond_angstrom": 1.947}}, "largest_force_left_ev_angstrom": 0.025, "structure_from_learned_potential": {"lattice_angstrom": [[11.36, 0.0, 0.0], [0.0, 11.36, 0.0], [0.0, 0.0, 11.36]], "sites_fractional": [["Nb", 0.9449, 0.8809, 0.0834], ["Ta", 0.4005, 0.8994, 0.4284], ["Nb", 0.6401, 0.4092, 0.8825], ["O", 0.2762, 0.841, 0.7865], ["Ta", 0.7002, 0.8198, 0.876], ["O", 0.3624, 0.2249, 0.9251], ["O", 0.9427, 0.0505, 0.0585], ["Ta", 0.4112, 0.7558, 0.7282], ["O", 0.6013, 0.3687, 0.2235], ["O", 0.6108, 0.7166, 0.967], ["O", 0.6312, 0.6027, 0.3643], ["O", 0.3455, 0.354, 0.7454], ["O", 0.5615, 0.8109, 0.7638], ["Ta", 0.6872, 0.7457, 0.446], ["O", 0.8531, 0.1988, 0.323], ["O", 0.2969, 0.6665, 0.128], ["O", 0.7155, 0.5054, 0.7694], ["O", 0.9571, 0.5428, 0.7465], ["O", 0.3838, 0.6658, 0.9009], ["O", 0.6553, 0.9693, 0.9261], ["O", 0.269, 0.9873, 0.969], ["O", 0.4196, 0.5901, 0.6971], ["Ta", 0.8952, 0.8867, 0.6534], ["O", 0.3014, 0.7689, 0.3515], ["Ta", 0.3793, 0.1775, 0.7661], ["O", 0.9169, 0.2713, 0.114], ["Ta", 0.0683, 0.4746, 0.8444], ["Ta", 0.9078, 0.4549, 0.0698], ["O", 0.8973, 0.2582, 0.6057], ["O", 0.4907, 0.4657, 0.9175], ["O", 0.0246, 0.0994, 0.8145], ["O", 0.1265, 0.2008, 0.9955], ["O", 0.5538, 0.8225, 0.3994], ["O", 0.0645, 0.8857, 0.9652], ["O", 0.0453, 0.8748, 0.732], ["Ta", 0.9737, 0.7308, 0.4049], ["Ta", 0.834, 0.3435, 0.4534], ["O", 0.1342, 0.1757, 0.5448], ["O", 0.7853, 0.8658, 0.5231], ["O", 0.9569, 0.3567, 0.9222], ["Ta", 0.3472, 0.4968, 0.8169], ["O", 0.4752, 0.2151, 0.3696], ["O", 0.8392, 0.4856, 0.544], ["O", 0.6108, 0.2622, 0.8251], ["Ta", 0.3402, 0.9736, 0.1195], ["Ta", 0.4568, 0.6901, 0.0473], ["Ta", 0.0227, 0.2792, 0.2555], ["Ta", 0.9607, 0.1811, 0.961], ["O", 0.8072, 0.167, 0.8848], ["O", 0.7952, 0.4332, 0.3209], ["Ta", 0.0963, 0.0375, 0.4514], ["O", 0.3889, 0.7976, 0.5754], ["O", 0.7953, 0.9619, 0.7603], ["O", 0.8235, 0.7151, 0.3422], ["O", 0.003, 0.3414, 0.4054], ["O", 0.9706, 0.0254, 0.5788], ["Ta", 0.7509, 0.0821, 0.2629], ["Ta", 0.6722, 0.5179, 0.2329], ["O", 0.8273, 0.9452, 0.2138], ["O", 0.7974, 0.5683, 0.1318], ["O", 0.006, 0.5579, 0.9813], ["O", 0.6692, 0.0539, 0.3951], ["O", 0.5389, 0.5882, 0.1456], ["O", 0.2443, 0.0825, 0.7481], ["Ta", 0.4939, 0.2422, 0.2131], ["O", 0.9407, 0.7098, 0.5679], ["Ta", 0.8169, 0.5923, 0.6681], ["O", 0.207, 0.8993, 0.182], ["O", 0.4101, 0.9713, 0.2797], ["O", 0.1748, 0.2928, 0.1976], ["O", 0.0916, 0.3325, 0.7442], ["O", 0.1008, 0.6424, 0.3505], ["O", 0.4584, 0.2191, 0.6186], ["O", 0.0062, 0.4486, 0.1974], ["O", 0.0727, 0.1168, 0.3119], ["O", 0.7371, 0.399, 0.0076], ["O", 0.8307, 0.8113, 0.9921], ["Ta", 0.2649, 0.2886, 0.0468], ["Ta", 0.1958, 0.7372, 0.2356], ["Nb", 0.031, 0.1992, 0.6699], ["O", 0.2277, 0.4251, 0.952], ["O", 0.0199, 0.7757, 0.1906], ["O", 0.6729, 0.1116, 0.6436], ["O", 0.8125, 0.7469, 0.7566], ["O", 0.2435, 0.9748, 0.4624], ["O", 0.3656, 0.1401, 0.1341], ["O", 0.6825, 0.2824, 0.4807], ["Ta", 0.6744, 0.0956, 0.8075], ["Ta", 0.1616, 0.9494, 0.8367], ["O", 0.6807, 0.6614, 0.5853], ["Ta", 0.5685, 0.1564, 0.5147], ["O", 0.0278, 0.8826, 0.4077], ["O", 0.1954, 0.5627, 0.7811], ["O", 0.5, 0.0717, 0.8007], ["O", 0.6252, 0.1396, 0.1662], ["O", 0.3916, 0.3551, 0.1392], ["O", 0.4774, 0.0132, 0.5185], ["O", 0.4505, 0.8524, 0.0799]]}, "structure_after_r2scan": {"lattice_angstrom": [[11.007, -0.024, 0.032], [-0.024, 11.618, 0.058], [0.032, 0.058, 11.528]], "sites_fractional": [["Nb", 0.932, 0.8934, 0.0903], ["Ta", 0.4039, 0.9009, 0.426], ["Nb", 0.639, 0.3989, 0.8766], ["O", 0.2727, 0.8516, 0.7896], ["Ta", 0.6961, 0.8229, 0.8747], ["O", 0.3654, 0.2224, 0.9205], ["O", 0.8954, 0.0684, 0.082], ["Ta", 0.4024, 0.7627, 0.7271], ["O", 0.6025, 0.3671, 0.226], ["O", 0.6089, 0.7183, 0.9661], ["O", 0.6194, 0.6011, 0.3673], ["O", 0.3644, 0.3623, 0.747], ["O", 0.5559, 0.8151, 0.7647], ["Ta", 0.6864, 0.734, 0.4441], ["O", 0.8575, 0.2042, 0.3178], ["O", 0.289, 0.6715, 0.133], ["O", 0.7087, 0.5038, 0.7686], ["O", 0.9519, 0.5318, 0.7539], ["O", 0.3774, 0.6627, 0.906], ["O", 0.65, 0.9704, 0.9204], ["O", 0.2807, 0.9859, 0.9675], ["O", 0.4194, 0.5994, 0.7001], ["Ta", 0.9016, 0.8801, 0.6591], ["O", 0.2998, 0.7784, 0.351], ["Ta", 0.3857, 0.1871, 0.7603], ["O", 0.9192, 0.274, 0.1142], ["Ta", 0.0699, 0.4617, 0.8451], ["Ta", 0.9067, 0.4464, 0.0701], ["O", 0.8993, 0.257, 0.607], ["O", 0.4947, 0.4668, 0.9206], ["O", 0.021, 0.1034, 0.8147], ["O", 0.1259, 0.1814, 0.0006], ["O", 0.5605, 0.8249, 0.3981], ["O", 0.0509, 0.9361, 0.9737], ["O", 0.0426, 0.8801, 0.7483], ["Ta", 0.9684, 0.7388, 0.4253], ["Ta", 0.839, 0.3518, 0.46], ["O", 0.1353, 0.1718, 0.5432], ["O", 0.8114, 0.8449, 0.5109], ["O", 0.9606, 0.3429, 0.9243], ["Ta", 0.3529, 0.5024, 0.8168], ["O", 0.4738, 0.2102, 0.3645], ["O", 0.8389, 0.4867, 0.5521], ["O", 0.5991, 0.2563, 0.816], ["Ta", 0.3479, 0.9721, 0.1221], ["Ta", 0.4535, 0.6899, 0.0493], ["Ta", 0.0227, 0.2817, 0.2577], ["Ta", 0.9557, 0.1752, 0.967], ["O", 0.8041, 0.1649, 0.8775], ["O", 0.7939, 0.4406, 0.3318], ["Ta", 0.0959, 0.0379, 0.4496], ["O", 0.3881, 0.804, 0.5755], ["O", 0.7868, 0.9551, 0.7525], ["O", 0.8281, 0.699, 0.3454], ["O", 0.009, 0.3422, 0.4078], ["O", 0.9723, 0.0161, 0.579], ["Ta", 0.7644, 0.0839, 0.2512], ["Ta", 0.6666, 0.5146, 0.2386], ["O", 0.826, 0.9325, 0.2273], ["O", 0.7902, 0.5546, 0.1301], ["O", 0.0064, 0.544, 0.9795], ["O", 0.6775, 0.0655, 0.383], ["O", 0.5344, 0.588, 0.1474], ["O", 0.2416, 0.096, 0.7502], ["Ta", 0.4976, 0.2365, 0.2106], ["O", 0.9574, 0.7053, 0.5878], ["Ta", 0.8164, 0.593, 0.6741], ["O", 0.2077, 0.9072, 0.1822], ["O", 0.4189, 0.9726, 0.2777], ["O", 0.177, 0.2887, 0.1919], ["O", 0.0987, 0.3287, 0.741], ["O", 0.0902, 0.6559, 0.3507], ["O", 0.453, 0.2168, 0.6065], ["O", 0.0027, 0.4454, 0.2008], ["O", 0.0746, 0.1189, 0.3134], ["O", 0.7384, 0.3874, 0.9989], ["O", 0.828, 0.8204, 0.9918], ["Ta", 0.2678, 0.2809, 0.0425], ["Ta", 0.1887, 0.746, 0.2372], ["Nb", 0.036, 0.198, 0.6707], ["O", 0.2261, 0.4135, 0.9477], ["O", 0.022, 0.7816, 0.168], ["O", 0.6762, 0.1119, 0.6368], ["O", 0.8096, 0.7439, 0.7606], ["O", 0.2484, 0.9797, 0.4617], ["O", 0.3684, 0.1373, 0.1309], ["O", 0.6857, 0.2828, 0.4805], ["Ta", 0.6724, 0.0918, 0.7989], ["Ta", 0.1634, 0.9691, 0.8462], ["O", 0.6784, 0.6623, 0.5877], ["Ta", 0.5721, 0.1551, 0.5075], ["O", 0.0351, 0.8834, 0.3987], ["O", 0.1934, 0.5573, 0.7816], ["O", 0.4952, 0.0684, 0.789], ["O", 0.6316, 0.1412, 0.1597], ["O", 0.3982, 0.347, 0.1287], ["O", 0.4862, 0.0115, 0.5129], ["O", 0.4544, 0.8483, 0.0837]]}, "run_times": ["r²SCAN and HSE06 on the channel's crystal in our DFT code (8 atoms): 8 s on 16 vCPUs (Intel Xeon).", "melt, quench and vibrations of the glass with PET-MAD, 6 runs (98 atoms): 965 to 2,458 s each on 4 vCPUs (AMD EPYC, Intel Xeon).", "r²SCAN relaxation of the glass in our DFT code, 6 runs (98 atoms): 195 to 579 s each on 16 vCPUs (AMD EPYC, Intel Xeon).", "levels of the glass in our DFT code, once with HSE06 and twice with dielectric-dependent PBE0, 6 runs (98 atoms): 255 to 442 s each on 16 vCPUs (AMD EPYC, Intel Xeon).", "melt and quench of the insulator on the channel with PET-MAD, 10 runs (271 atoms): 1,067 to 1,837 s each on 16 vCPUs (AMD EPYC).", "r²SCAN relaxation of the stack in our DFT code, 10 runs (367 atoms): 214 to 803 s each on 16 vCPUs (AMD EPYC, Intel Xeon)."]}